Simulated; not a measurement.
{"formula": "SrAuGa6", "space_group": "P4/mmm", "property": "electric field gradients and quadrupole couplings", "method": {"name": "r²SCAN", "program": "dft", "known_error": "These runs use's own PAW data, which differ from the ground state's."}, "notes": ["The gradients are for atoms at rest. Vzz is the tensor's principal value of largest size. A coupling is the size of eQVzz/h, for the isotope's tabulated quadrupole moment Q (Stone, IAEA, INDC(NDS)-0833, 2021). A site's number counts its element's sites in the structure's order.", "Spin–orbit coupling is left out, which can move the gradients at and beside Au. In our tests it moved some heavy elements' by next to nothing, and Bi's in Bi₂Se₃ by over half."], "caution": "Some of these results are doubtful; see the notes after them.", "structure": {"cell": {"a": 4.511, "c": 7.918}, "sites": [["Sr", "1a", 0, 0, 0], ["Au", "1b", 0, 0, 0.5], ["Ga", "2h", 0.5, 0.5, 0.157], ["Ga", "4i", 0, 0.5, 0.3252]], "relaxed_in": "r²SCAN", "starting_structure": "a calculated one from the Open Quantum Materials Database"}, "values": {"sites": {"Sr": {"Vzz_1e21_V_per_m2": 1.67, "asymmetry": 0.0, "isotope": "87Sr", "quadrupole_coupling_size_MHz": 12.3, "highest_NQR_line_MHz": 2.05}, "Au": {"Vzz_1e21_V_per_m2": 8.41, "asymmetry": 0.0, "Vzz_axis": "along c", "isotope": "197Au", "quadrupole_coupling_size_MHz": 111, "highest_NQR_line_MHz": 55.6}, "Ga1": {"Vzz_1e21_V_per_m2": -2.91, "asymmetry": 0.0, "isotope": "69Ga", "quadrupole_coupling_size_MHz": 12.0, "highest_NQR_line_MHz": 6.01}, "Ga2": {"Vzz_1e21_V_per_m2": 3.6, "asymmetry": 0.95, "isotope": "69Ga", "quadrupole_coupling_size_MHz": 14.9, "highest_NQR_line_MHz": 8.49}}}, "ground_state": {"method": "r²SCAN", "program": "dft", "energy_above_hull_meV_per_atom": 0, "magnetic_order": "none"}, "notes_on_the_results": {"notes": ["By Löwdin's projections in the DFT code, Au's d orbitals hold 9.50 electrons, and dxy + dx²−y² − (dxz + dyz)/2 − dz² is −0.03, with z along the axis of Vzz. These counts move charge from anions to cations, so they compare only between sites with like neighbours, and to about 0.03 electron. A positive imbalance makes Vzz more positive, but uneven p orbitals, which aren't counted, often outweigh it.", "The gradient at Au is less sure than the known error says. Those of linear gold(I) were 11 to 38% too small, and those of square-planar gold(III) up to 1.9 mm/s off, most of all where the measured one is near zero.", "At Sr, Ga1 and Ga2, a coarser mesh of k-points may change the gradient by up to a quarter, or by 0.04 × 10²¹ V/m² where it is small.", "Where the asymmetry is near 1, Vzz's sign and axis say little."]}, "run_times": {"this_property": ["r²SCAN single point with electric field gradients (8 atoms, 2,366 k-points): 80 s on 4 vCPUs (Intel Xeon).", "r²SCAN single point with electric field gradients on a coarser k-mesh as a check (8 atoms, 1,152 k-points): 44 s on 4 vCPUs (Intel Xeon).", "r²SCAN single point (8 atoms, 512 k-points): 20 s on 4 vCPUs (AMD EPYC).", "Together these used 9.6 vCPU-minutes."]}}